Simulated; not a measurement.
{"formula": "BaY2CuO5", "space_group": "Pnma", "property": "lattice thermal conductivity", "of": {"temperature_K": 300}, "method": {"name": "the phonons' Boltzmann equation with three-phonon, four-phonon and isotope scattering but none by spins, and wave-like tunnelling between branches, on forces from r²SCAN", "program": "The DFT code, phono3py 4.13 and FourPhonon 1.3, with our own scripts for the force constants", "known_error": "In our test of r²SCAN near 300 K on 44 crystals that are bonded in three dimensions, it lay typically 13% above single crystals' measured values and 50% above polycrystals', and one in ten was off by a factor of 2. None of those was a metal or a magnet, or held hydrogen."}, "notes": ["The conductivity is a mean over directions, for the perfect lattice as it is at 0 K, whether or not that survives to this temperature.", "The force constants were fitted to the forces in 20 randomly displaced supercells, with Born charges found by perturbation theory with PBEsol+U, on the crystal as relaxed in that, with a U of 7 eV on Cu.", "The strongest bonds set the cubic forces' share, which says little of a loosely held atom.", "The carriers' medians are weighted by the heat that each mode carries, and that of the free path needn't be the product of the other two. These medians follow whichever modes still carry the heat, so more scattering can raise them.", "Branches are counted from the lowest at each wavevector.", "The phonons' mesh has 147 wavevectors, and a listed mode's share of the heat is that of all its equivalent wavevectors together. The modes nearest Γ also stand for the longer waves that the mesh misses, so their shares, and those of the lowest frequencies, depend on the mesh.", "Tunnelling between branches is in the conductivity, and is left out of the shares of the heat and of the medians.", "An element's sites are numbered in the order in which the structure lists them.", "The heat capacity and the diffusivity too are the vibrations' alone.", "Wavevectors q are in the reciprocal axes of the conventional cell.", "The remaining notes are on the crystal's structure and ground state.", "r²SCAN can choose the wrong magnetic order, or give one to a crystal that really has none."], "caution": "The crystal's structure or ground state is in some doubt; see the notes after the results.", "values": {"conductivity_W_per_m_K": 3.9, "conductivity_by_axis_W_per_m_K": {"a": 3.5, "b": 4.6, "c": 3.5}, "isotopically_pure_conductivity_W_per_m_K": 3.9, "conductivity_in_100_nm_grains_W_per_m_K": 2.8, "conductivity_by_axis_within_one_100_nm_grain_W_per_m_K": {"a": 2.5, "b": 3.5, "c": 2.3}, "frequency_below_which_heat_is_carried_in_100_nm_grains_cm-1": {"50%": 65, "90%": 249}, "percent_of_heat_by_the_lowest_three_branches_in_100_nm_grains": 51, "lattice_thermal_diffusivity_mm2_per_s": 1.5, "isochoric_heat_capacity_MJ_per_m3_K": 2.53, "heat_carriers": {"median_free_path_nm": 42, "median_speed_km_per_s": 2.9, "median_lifetime_ps": 13, "percent_of_heat_capacity_that_carries_half_the_heat": 0.48}, "frequency_below_which_heat_is_carried_cm-1": {"50%": 55, "90%": 196}, "percent_of_heat_by_frequency_cm-1": {"0 to 50": 41, "50 to 100": 34, "100 to 150": 10, "150 to 200": 6, "200 to 250": 3, "250 to 300": 2, "over 300": 5}, "percent_of_heat_by_branch": {"1": 23, "2": 27, "3": 16, "4": 3, "5": 3, "6": 0, "7 to 108": 29}, "modes_that_carry_the_most_heat": [{"branch": 3, "at": "q = (0, 0, 1/7)", "equivalent_wavevectors": 2, "frequency_cm-1": 37, "speed_km_per_s": 5.3, "lifetime_ps": 36, "percent_of_heat": 4.8}, {"branch": 3, "at": "q = (0, 1/7, 0)", "equivalent_wavevectors": 2, "frequency_cm-1": 56, "speed_km_per_s": 6.1, "lifetime_ps": 20, "percent_of_heat": 4.7}, {"branch": 2, "at": "q = (0, 0, 1/7)", "equivalent_wavevectors": 2, "frequency_cm-1": 25, "speed_km_per_s": 3.7, "lifetime_ps": 59, "percent_of_heat": 3.7}, {"branch": 3, "at": "q = (0, 1/7, 1/7)", "equivalent_wavevectors": 4, "frequency_cm-1": 63, "speed_km_per_s": 5.3, "lifetime_ps": 12, "percent_of_heat": 3.5}, {"branch": 2, "at": "q = (1/3, 0, 1/7)", "equivalent_wavevectors": 4, "frequency_cm-1": 36, "speed_km_per_s": 3.1, "lifetime_ps": 29, "percent_of_heat": 3.3}, {"branch": 2, "at": "q = (1/3, 0, 0)", "equivalent_wavevectors": 2, "frequency_cm-1": 34, "speed_km_per_s": 3.4, "lifetime_ps": 36, "percent_of_heat": 3.3}, {"branch": 1, "at": "q = (1/3, 1/7, 1/7)", "equivalent_wavevectors": 8, "frequency_cm-1": 43, "speed_km_per_s": 2.9, "lifetime_ps": 18, "percent_of_heat": 3.1}, {"branch": 2, "at": "q = (1/3, 1/7, 1/7)", "equivalent_wavevectors": 8, "frequency_cm-1": 51, "speed_km_per_s": 3.0, "lifetime_ps": 14, "percent_of_heat": 2.5}], "heat_capacity_weighted_anharmonic_linewidth_percent_of_frequency": 2.2, "cubic_forces_at_classical_thermal_displacements_percent_of_harmonic": 14, "four_phonon_percent_of_heat_carrying_phonons_scattering": 7, "tunnelling_percent_of_conductivity": 14}, "structure": {"cell": {"a": 12.16, "b": 5.661, "c": 7.154}, "sites": [["Ba", "4c", 0.095, 0.25, 0.0687], ["Y", "4c", 0.2123, 0.25, 0.6146], ["Y", "4c", 0.4258, 0.25, 0.8962], ["Cu", "4c", 0.3394, 0.25, 0.2834], ["O", "4c", 0.3999, 0.25, 0.5816], ["O", "8d", 0.0677, 0.5073, 0.6646], ["O", "8d", 0.228, 0.005, 0.3549]], "relaxed_in": "r²SCAN", "starting_structure": "a measured one from the Crystallography Open Database"}, "ground_state": {"method": "r²SCAN", "program": "dft", "energy_above_hull_meV_per_atom": 0, "magnetic_order": "antiferromagnetic"}, "notes_on_the_results": {"notes": ["The forces are those of the antiferromagnetic state that was calculated, at 0 K. Its spins then have less symmetry than the crystal, so the fit averages the force constants over their domains, and misses the harmonic forces by 0.4%. Heat that the spins carry is left out, and so is their scattering of phonons. That scattering would lower the lattice's part, above all where the spins are disordered. In our test at 300 K, MnF₂, MnO and MnTe, and NiO and Fe₂O₃ with a U, came out at 0.7 to 1.4 times their measured conductivities, but Cr₂O₃ at 3.4 times.", "The conductivity would be 8% higher without four-phonon scattering, and unchanged in the relaxation-time approximation.", "Our own correction for the longest sound waves, which phono3py's mesh samples poorly, gives 16% of the conductivity.", "The grains' walls are taken to scatter every phonon. The conductivity in grains includes 0.54 W/(m K) of tunnelling, which was calculated again with the walls' scattering added to the modes' widths. The values by axis within one grain include tunnelling.", "Tunnelling isn't calculated again for the mean values without four-phonon scattering and with one isotope of each element, but is held at 0.53 W/(m K).", "By the fitted force constants, the lowest optical mode at Γ is 67 cm⁻¹, moving the atoms mostly along c, with 79% of its kinetic energy on Ba and 14% on Y (11% on Y1); and the lowest mode of the waves that double the cell, at q = (1/2, 0, 0), is 40 cm⁻¹, moving the atoms mostly along b, with 37% of its kinetic energy on Y (19% on Y1 and 18% on Y2), 34% on Ba, 16% on O and 13% on Cu. A mode can be low because its atoms are heavy, so these shares needn't show which atom is held most loosely.", "A separate calculation of its harmonic spectrum, by frozen waves, found no imaginary mode at its own wavevectors.", "The remaining notes are on the crystal's structure and ground state.", "Without a U, the gap in r²SCAN of a compound with moments on an open d shell can be several times too narrow."]}, "run_times": {"this_property": ["Drawing of randomly displaced supercells: 4 s on 4 vCPUs (AMD EPYC).", "r²SCAN single point, 24 runs (spin-polarised): from 2.0 min (216 atoms, 4 k-points) to 7.2 min (360 atoms, 4 k-points) on 16 vCPUs (AMD EPYC), summing to 92 min.", "PBEsol+U single point, 3 runs (72 atoms, spin-polarised): from 20 s (16 k-points) to 74 s (48 k-points) on 16 vCPUs, summing to 2.1 min.", "PBEsol+U search for the lowest filling of the orbitals (72 atoms, 4 k-points, spin-polarised, light settings): 45 s on 4 vCPUs (AMD EPYC).", "PBEsol+U relaxation (72 atoms, 16 k-points, spin-polarised, 5 steps): 43 s on 16 vCPUs (AMD EPYC).", "PBEsol+U single point with band energies, 3 runs (72 atoms, 48 k-points, spin-polarised): from 71 s (bands at 11 k-points) to 8.4 min (bands at 56 k-points) on 16 vCPUs, summing to 11 min.", "PBEsol+U DFPT permittivity and Born charges with their ground state (72 atoms, 16 k-points, further k-points of its own for the field's response, spin-polarised): 12 min on 16 vCPUs (AMD EPYC).", "phono3py and FourPhonon, phonon Boltzmann transport with three-phonon scattering and randomly sampled four-phonon processes, after a fit of force constants to given forces (36 atoms, 147 three-phonon q-points): 9.4 min on 16 vCPUs (Intel Xeon).", "Together these used 34 vCPU-hours."]}}